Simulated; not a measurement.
{"formula": "LaFe2Al2B", "space_group": "P4/mmm", "property": "magnetocrystalline anisotropy and orbital moments", "method": {"name": "r²SCAN with spin–orbit coupling, in the projected form, by second variation, summed by tetrahedra, without the spins' canting", "program": "dft", "known_error": "On 20 ferromagnetic metals in our tests, given their measured structures and orders, it had the measured easy direction for 16 and the anisotropy constant within a factor of two for 10, but another order can reverse its sign. r²SCAN has no unique form for spins that can tilt. On 60 random magnets with small cells, in the DFT code but with smearing, older PAW data and coarser k-meshes, the spin–orbit part in its multicollinear form, which we trust less, differed from the projected form's by a median of 21%, and had the other sign for 6."}, "notes": ["In the calculated order, spins are opposed in half of the Fe–Fe pairs at 2.87 Å and in all at 4.06 Å. The real crystal's pattern can be another.", "The anisotropy is for 0 K, and includes the dipolar energy. We haven't tested the orbital moments against measurements.", "The remaining notes are on the crystal's structure and ground state.", "r²SCAN puts the magnetic metals Cr, Fe and Co too low in energy beside many of their compounds, so one that has been made can seem unstable, most of all where that element is among its competing phases.", "r²SCAN can give a metal moments that are too large, or that the real one lacks, and can choose the wrong order."], "caution": "The crystal's structure or ground state is in some doubt; see the notes after the results.", "values": {"anisotropy_constant_MJ_per_m3": 0.64, "anisotropy_energy_meV_per_magnetic_atom": 0.19, "easy_axis": "c", "hard_axis": "[110]", "direction_is_clear_of_the_k_point_error": true, "orbital_moments_μB": {"spins along c": {"Fe": 0.041}, "spins along [1 −1 0]": {"Fe": 0.055}}}, "structure": {"cell": {"a": 4.063, "c": 5.776}, "sites": [["La", "1a", 0, 0, 0], ["Fe", "2e", 0, 0.5, 0.5], ["Al", "2h", 0.5, 0.5, 0.2507], ["B", "1b", 0, 0, 0.5]], "relaxed_in": "r²SCAN", "starting_structure": "a calculated one, made by putting other elements into a structure from the Materials Project or the Crystallography Open Database and relaxing it with the learned potential PET-OMat"}, "ground_state": {"method": "r²SCAN", "program": "dft", "energy_above_hull_meV_per_atom": 111, "magnetic_order": "antiferromagnetic"}, "notes_on_the_results": {"notes": ["Spin–orbit coupling is added to the collinear state by second variation. In r²SCAN the spin moments within atomic spheres are Fe ±1.92 μB.", "The easiest direction is c. Spins along [1 −1 0] cost 0.189 meV per magnetic atom more, and along [110], the hardest, 0.213. The barrier between the first two is K = 0.64 MJ/m³, to within about 0.03 from the k-points and how they are summed. The order has less symmetry than the crystal, and these directions are for one of its domains.", "In meV per magnetic atom, the energy along [1 −1 0] less that along c is made of +0.188 from spin–orbit coupling in second variation with smearing, +0.019 from removing the smearing and −0.018 from the dipolar fields between the atoms (without a sample's shape). Half the change in each element's spin–orbit energy is La +0.066, Fe +0.117, Al +0.000, B +0.000. That splits what two elements cause together equally between them, and would add up to the first part if second order were exact.", "Orbital moments are means over a site's atoms, projected on orthogonalised (Löwdin) atomic orbitals, in second variation, and positive where parallel to the atom's spin.", "The dipolar part is summed over the spin density of the run without spin–orbit coupling. It leaves out each atom's field on itself, taking an atom to be all the points that lie nearest to it. With touching spheres as the atoms, it would be −0.015 meV per magnetic atom, in place of −0.018.", "In its projected form, r²SCAN sees the spin density only along the direction that is being tested, so a tilt of the spins away from that direction has no exchange field. Symmetry lets the spins cant when they lie along some of these directions. The projected form leaves out the energy of that canting, which can exceed the whole anisotropy, and reverse its sign.", "The finest k-mesh has 2,000 points. The directions' energies are summed on it by tetrahedra, which have no smearing but converge more slowly with the k-mesh. The density, the spin and orbital moments and the elements' shares have a Gaussian smearing of 0.1 eV. The PAW data and the cutoff, of 561 eV, are the defaults of the DFT code.", "The remaining notes are on the crystal's structure and ground state.", "In its magnetic order, a distortion strains the crystal by up to 1.0%, which is averaged out in the structure that is given."]}, "run_times": {"this_property": ["r²SCAN single point (12 atoms, 250 k-points, spin-polarised): 44 s on 4 vCPUs (Intel Xeon).", "NumPy and SciPy, dipolar sum over the spin density: 7 s on 4 vCPUs (Intel Xeon).", "r²SCAN single point with force-theorem magnetic anisotropy, continued from the converged state (12 atoms, 250 k-points, 2,000-point k-mesh for the non-self-consistent bands, spin-polarised): 8.2 min on 4 vCPUs (Intel Xeon).", "Together these used 36 vCPU-minutes."]}}